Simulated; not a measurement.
{"formula": "BaLaSe2F", "space_group": "P4/nmm", "property": "band gap under pressure", "method": {"name": "r²SCAN+rVV10, from cells of slightly less and more volume with the shape and atoms relaxed, at 0 K", "program": "dft", "known_error": "In our tests of r²SCAN on nine mostly stiff crystals without moments, the gap's dE/d ln V was on average 1.0 eV from the measured one and its dE/dP 7 meV per GPa, though a soft crystal's error per GPa can be many times that."}, "caution": "The crystal's structure or ground state is in some doubt; see the notes after the results.", "structure": {"origin_choice": 2, "cell": {"a": 4.346, "c": 14.874}, "sites": [["Ba", "2c", 0.25, 0.25, 0.1003], ["La", "2c", 0.25, 0.25, 0.6222], ["Se", "2c", 0.25, 0.25, 0.406], ["Se", "2c", 0.25, 0.25, 0.8049], ["F", "2a", 0.75, 0.25, 0]], "relaxed_in": "r²SCAN+rVV10", "starting_structure": "a calculated one from the Alexandria database"}, "values": {"gap_slope_with_pressure_meV_per_GPa": -59.0, "gap_slope_with_log_volume_eV": 2.93, "least_direct_gap_slope_with_log_volume_eV": 2.93, "hydrostatic_bulk_modulus_GPa": 49.7}, "ground_state": {"method": "r²SCAN+rVV10", "program": "dft", "energy_above_hull_meV_per_atom": 115, "band_gap_eV": 0.53, "magnetic_order": "none"}, "notes_on_the_results": {"notes": ["With 2% less and more volume (steps of 0.02 in ln V), and the shape and atoms relaxed, the pressure changes by +1.03 and −0.95 GPa, which is a bulk modulus of 49.7 GPa. Each 1% of volume changes a by 0.25% and c by 0.50%.", "The r²SCAN+rVV10 gap changes by −59 meV when squeezed and by +58 meV when stretched, so dE/d ln V is 2.93 eV and dE/dP is −59.0 meV per GPa.", "The gap stays direct, so the least direct gap has nearly the same slope.", "The remaining notes are on the crystal's structure and ground state.", "At its size, the gap in r²SCAN+rVV10 is typically 20 to 40% too narrow, by our tests, and can be under half the real one."]}, "run_times": {"this_property": ["r²SCAN+rVV10 relaxation in a fixed cell, 5 runs (10 atoms, 144 k-points): from 6 s (2 steps) to 17 s (5 steps) on 16 vCPUs (AMD EPYC), summing to 48 s.", "r²SCAN+rVV10 single point with band energies, 3 runs (10 atoms, bands at 27 k-points): from 14 s (72 k-points) to 16 s (100 k-points) on 4 vCPUs (AMD EPYC), summing to 45 s.", "Together these used 16 vCPU-minutes."]}}